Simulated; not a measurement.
{"formula": "C10H12AgF3N2O2", "space_group": "P-1", "property": "effective masses", "method": {"name": "r²SCAN+rVV10 without spin–orbit coupling or phonons, as the bare bands' conductivity masses, averaged over each edge's carriers at 300 K", "program": "The DFT code and BoltzTraP2 26.3.1"}, "notes": ["A carrier's mass is the harmonic mean over directions.", "The distance to the next band is the least at one k-point, among the states within 0.1 eV of the edge.", "A density-of-states mass gives the effective density of states at 300 K, and can lie under the conductivity mass where a band isn't parabolic.", "Values are capped at 50 mₑ. A heavier mass is only rough, and the interpolation's noise can make it far too light.", "Coordinates of k are in the reciprocal axes of the conventional cell.", "The remaining notes are on the crystal's structure and ground state.", "r²SCAN+rVV10 puts Cu's and Ag's filled d levels too high, so such a compound's gap is typically 0.6 to 1.1 eV too narrow, and can close."], "caution": "Some of these results are doubtful; see the notes after them.", "values": {"electron_mass_mₑ": 12, "electron_masses_by_direction_mₑ": {"at 6° from [1−10]": 6.4, "along [110]": 14, "at 5° from the normal to the ab plane": 32}, "electron_mass_within_layers_mₑ": 11, "electron_density_of_states_mass_mₑ": 7.1, "effective_density_of_conduction_states_at_300_K_per_cm3": 4.7e+20, "conduction_bottom_at": "Γ", "distance_to_the_next_conduction_band_eV": 0.16, "hole_mass_mₑ": 3.5, "hole_masses_by_direction_mₑ": {"at 3° from [1−10]": 1.8, "at 3° from the normal to the ab plane": 3.2, "at 3° from [110]": "over 50"}, "hole_mass_within_layers_mₑ": 2.3, "hole_density_of_states_mass_mₑ": 5.3, "effective_density_of_valence_states_at_300_K_per_cm3": 3.1e+20, "valence_top_at": "zone-boundary point k = (0.5, 0.5, −0.5)", "distance_to_the_next_valence_band_eV": 0.22}, "structure": {"cell": {"a": 8.987, "b": 8.628, "c": 9.433, "alpha": 114.51, "beta": 117.9, "gamma": 93.98}, "sites": [["Ag", "2i", 0.1069, 0.1195, 0.2634], ["C", "2i", 0.113, 0.6252, 0.6827], ["C", "2i", 0.1532, 0.4722, 0.5993], ["C", "2i", 0.1656, 0.278, 0.0106], ["C", "2i", 0.1911, 0.9275, 0.5077], ["C", "2i", 0.2252, 0.4765, 0.1659], ["C", "2i", 0.2334, 0.7683, 0.882], ["C", "2i", 0.3164, 0.4362, 0.7078], ["C", "2i", 0.3525, 0.9654, 0.5029], ["C", "2i", 0.4908, 0.1469, 0.278], ["C", "2i", 0.4954, 0.0694, 0.394], ["O", "2i", 0.0556, 0.1703, 0.0027], ["O", "2i", 0.2355, 0.2465, 0.9208], ["N", "2i", 0.0392, 0.3508, 0.4176], ["N", "2i", 0.3508, 0.0345, 0.3988], ["H", "2i", 0.0768, 0.933, 0.3969], ["H", "2i", 0.1568, 0.7935, 0.489], ["H", "2i", 0.2135, 1.0249, 0.6418], ["H", "2i", 0.1765, 0.763, 0.9608], ["H", "2i", 0.2437, 0.9001, 0.892], ["H", "2i", 0.3018, 0.3931, 0.7962], ["H", "2i", 0.3383, 0.3297, 0.6134], ["H", "2i", 0.3658, 0.7569, 0.9462], ["H", "2i", 0.3552, 0.1392, 0.188], ["H", "2i", 0.4349, 0.5554, 0.7997], ["H", "2i", 0.4245, 0.7119, 0.6341], ["H", "2i", 0.46, 0.9248, 0.8078], ["F", "2i", 0.0907, 0.5231, 0.18], ["F", "2i", 0.3004, 0.5974, 0.1445], ["F", "2i", 0.348, 0.4974, 0.3332]], "relaxed_in": "r²SCAN+rVV10", "starting_structure": "a measured one from the Crystallography Open Database"}, "ground_state": {"method": "r²SCAN+rVV10", "program": "dft", "energy_above_hull_meV_per_atom": 264, "magnetic_order": "none"}, "notes_on_the_results": {"notes": ["Holes, whose edge lies at the zone-boundary point k = (0.5, 0.5, −0.5): 1.84 mₑ at 3° from [1−10], 3.16 at 3° from the normal to the ab plane and 320 at 3° from [110], with a harmonic mean of 3.48. Within the layers the mass runs from 1.84 mₑ at 3° from [1−10] to 3.16 at 3° from the normal to the ab plane, with a harmonic mean of 2.33. Their density-of-states mass, with all bands and valleys, is 5.30 mₑ. At the edge's own wavevector, the next band lies 0.52 eV lower. Among the states within 0.1 eV of the edge, that vertical distance falls to about 0.22 eV.", "The remaining notes are on the crystal's structure and ground state.", "Its volume ends 8% smaller than in the measured structure from which it began. The calculation leaves out thermal and zero-point expansion."], "on_the_method": {"known_error": "We have no test on bands as narrow as its electrons' and holes', whose masses depend strongly on the functional, and whose real carriers often hop as small polarons."}}, "run_times": {"this_property": ["r²SCAN+rVV10 single point with band energies, 5 runs (60 atoms, 3×3×3 k-mesh): from 30 s (bands at 63 k-points) to 66 s (bands at 300 k-points) on 16 vCPUs (AMD EPYC), summing to 3.9 min.", "BoltzTraP2, band interpolation and Boltzmann transport (60 atoms, 5 bands, 430 irreducible k-points): 5 s on 4 vCPUs (AMD EPYC).", "Together these used 62 vCPU-minutes."]}}